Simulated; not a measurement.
{"material": "amorphous Si₇₇Y₂₃ oxide", "family": "silicate glasses and oxynitrides", "design": {"base": "Si", "second": "Y", "second_percent": 23, "third": null, "third_percent": 0, "fourth": null, "fourth_percent": 0, "nitrogen": 0}, "nominal_atomic_percent": {"O": 65.34, "Si": 26.69, "Y": 7.97}, "method": "One cell of this glass, which learned potentials quenched from the melt and DFT then relaxed. One cell's values scatter about the glass's. Springs kept the hot anions from pairing. So fast a quench leaves more disorder than a real glass has, and the composition may really crystallise or unmix. VASP then calculated the cells in r²SCAN+rVV10 at one k-point, without spin. A cell counts as relaxed if no force is over 0.15 eV/Å. A learned potential proposes how the ions follow a strain or a field, and directions in which it slides are pinned. That can leave one cell's modulus a fifth too high. The moduli are Voigt's averages, an upper bound. Neighbours are counted within 1.32 times the cation's usual distance to its three nearest anions, and their means are over the cations. The mean bond length averages each kind of bond's median. The formation energy is from the elements' crystals and molecules, whose runs had their own cutoff and k-meshes, with no correction. The electrons' responses are plain r²SCAN's. The spectrum is of independent electrons on a finer mesh, with the empty bands raised by HSE06's shift. Tauc's line is fitted where α is 30,000 to 200,000 per cm, and no gap is given where it ends well below the cells' lowest transitions. The index is at 633 nm, from ε∞ in a finite field, with that spectrum's dispersion.", "check_against_measurements": {"summary": "Against measurements on dense films and bulk glasses of oxides and oxynitrides, this method's mean error, and its root-mean-square error in a change, were: density 1% low and 5% (45 cases); Young's modulus 18% low and 21% (29 cases); index 1% high and 3% (34 cases); dielectric constant κ 3% low and 37% (76 cases); Tauc gap 13% low and 23% (31 cases, and 1 with no value). Over amorphous materials of all sorts, they were 1% high and 2% for 50 bond lengths, and 1% high and 13% for 53 coordination numbers. No formation energy or thermal conductivity was compared.", "properties": {"density": {"bar": "met", "least_change_taken_as_resolved": "12%"}, "Young's modulus": {"bar": "missed, with an error in a change of 21% (23% among films), against a bar of 11% and 64% for predicting no change", "least_change_taken_as_resolved": "26%"}, "refractive index": {"bar": "missed, with an error in a change of 4.1% among films, against a bar of 3.5% and 19% for predicting no change", "least_change_taken_as_resolved": "7%"}, "dielectric constant κ": {"bar": "missed, with an error in a change of 37% (45% among films), against a bar of 15% and 90% for predicting no change", "least_change_taken_as_resolved": "57%"}, "Tauc gap": {"bar": "missed, with an error in a change of 23%, against a bar of 9% and 39% for predicting no change", "least_change_taken_as_resolved": "26%"}, "mean bond length": {"bar": "missed, with an error in a change of 2.7% among films, against a bar of 2% and 22% for predicting no change", "least_change_taken_as_resolved": "4%"}, "mean coordination number": {"bar": "missed, with an error in a change of 13% (15% among films), against a bar of 10% and 69% for predicting no change", "least_change_taken_as_resolved": "17%"}}}, "atoms_in_the_cell": {"O": 66, "Si": 27, "Y": 8}, "density_g_per_cm3": 2.95, "youngs_modulus_gpa": 60.206, "mean_coordination": 4.429, "mean_bond_length_angstrom": 1.829, "formation_energy_ev_per_atom": -3.146, "static_dielectric_constant": 6.347, "refractive_index": 1.595, "tauc_gap_ev": 6.719, "bulk_modulus_gpa": 38.576, "shear_modulus_gpa": 24.279, "electronic_dielectric_constant": 2.507, "hse06_gap_between_levels_at_gamma_ev": 6.179, "failures": [], "structure_from_the_learned_potential": {"cubic_cell_side_angstrom": 11.369, "positions_angstrom": {"O": [[9.168, 0.516, 9.226], [3.047, 1.796, 9.133], [8.571, 3.066, 10.068], [2.109, 2.568, 11.351], [8.439, 9.055, 7.664], [5.291, 10.585, 3.182], [10.632, 5.034, 8.393], [2.263, 0.166, 4.983], [8.715, 5.271, 0.106], [4.158, 7.381, 6.384], [5.702, 1.155, 1.391], [6.47, 7.328, 7.412], [1.471, 3.895, 9.21], [2.423, 10.813, 10.123], [6.641, 1.441, 9.138], [4.644, 6.025, 2.301], [2.685, 5.377, 0.216], [3.723, 1.37, 3.134], [11.269, 9.257, 11.015], [10.211, 7.295, 6.886], [4.239, 0.529, 6.779], [1.732, 0.164, 7.577], [3.74, 8.634, 4.089], [6.232, 8.098, 3.275], [9.159, 8.851, 5.014], [4.174, 3.938, 9.839], [4.953, 9.215, 8.205], [6.873, 8.536, 9.75], [8.821, 8.129, 0.407], [10.352, 3.25, 3.139], [10.656, 10.052, 6.89], [0.432, 1.205, 9.393], [6.471, 3.771, 7.487], [0.944, 6.324, 9.895], [6.847, 5.567, 3.781], [7.6, 3.372, 5.176], [9.981, 0.679, 3.305], [1.616, 7.568, 5.348], [2.761, 2.697, 5.132], [2.245, 8.956, 0.687], [0.12, 5.512, 4.762], [3.571, 11.104, 1.154], [6.586, 5.108, 9.913], [2.732, 5.279, 5.081], [4.56, 9.443, 10.828], [8.684, 5.038, 6.775], [1.443, 5.777, 7.249], [1.06, 1.767, 3.306], [10.874, 1.81, 5.508], [5.049, 4.079, 4.945], [0.159, 4.6, 0.573], [0.649, 6.979, 1.083], [8.625, 10.561, 1.615], [10.341, 0.764, 0.594], [11.335, 9.097, 2.308], [9.219, 6.588, 2.38], [8.663, 2.369, 7.514], [8.615, 6.688, 8.818], [8.235, 1.847, 1.613], [5.783, 9.308, 5.566], [3.817, 3.958, 7.17], [4.675, 7.017, 9.778], [6.318, 3.081, 2.97], [6.827, 6.559, 1.249], [6.614, 3.555, 0.479], [2.93, 9.562, 6.437]], "Si": [[9.678, 8.848, 6.519], [3.159, 10.075, 0.001], [0.839, 5.295, 8.656], [9.309, 0.646, 1.841], [1.164, 5.797, 0.074], [5.266, 9.193, 3.995], [10.881, 1.938, 3.912], [1.358, 5.977, 5.613], [3.026, 8.267, 5.5], [2.874, 11.17, 6.429], [5.341, 8.423, 6.845], [8.452, 6.672, 0.932], [1.902, 0.609, 9.152], [3.574, 4.006, 5.575], [2.432, 1.509, 4.096], [7.647, 7.916, 8.459], [7.653, 4.261, 10.747], [6.733, 2.372, 1.609], [6.472, 4.048, 4.223], [8.184, 1.778, 9.043], [0.65, 8.644, 0.932], [2.74, 3.205, 10.036], [9.584, 6.027, 7.671], [5.208, 8.538, 9.686], [6.067, 6.55, 2.728], [7.895, 3.631, 6.748], [4.575, 0.351, 2.232]], "Y": [[4.965, 2.096, 8.001], [10.896, 5.23, 2.734], [10.697, 0.728, 7.348], [4.787, 5.491, 0.182], [5.158, 5.392, 8.236], [9.338, 8.846, 2.898], [9.422, 10.145, 10.888], [11.351, 2.524, 11.174]]}}, "structure_relaxed_by_dft": {"cubic_cell_side_angstrom": 11.244, "positions_angstrom": {"O": [[9.136, 0.537, 9.065], [3.122, 1.746, 9.154], [8.428, 3.137, 9.754], [2.448, 2.632, 0.175], [8.492, 8.933, 7.753], [5.346, 10.622, 3.191], [10.622, 4.819, 8.039], [2.033, 0.133, 4.999], [8.617, 5.19, 0.131], [4.196, 7.393, 6.349], [5.488, 1.284, 1.341], [6.502, 7.267, 7.338], [1.605, 3.839, 9.093], [2.507, 10.595, 10.028], [6.598, 1.343, 8.973], [4.438, 6.153, 2.239], [2.658, 5.36, 0.078], [3.592, 1.348, 3.182], [11.133, 9.083, 10.802], [10.203, 7.228, 6.76], [4.11, 0.593, 6.614], [1.658, 0.276, 7.624], [3.735, 8.746, 4.133], [6.181, 8.11, 3.245], [8.987, 8.803, 5.031], [4.246, 3.946, 9.652], [5.04, 9.217, 8.174], [6.875, 8.336, 9.73], [8.719, 7.997, 0.476], [10.315, 3.106, 2.865], [10.603, 10.012, 6.805], [0.544, 1.236, 9.71], [6.405, 3.785, 7.33], [0.738, 6.174, 9.777], [6.439, 5.607, 3.986], [7.483, 3.303, 5.002], [9.603, 0.63, 3.285], [1.655, 7.505, 5.245], [2.368, 2.725, 4.982], [2.199, 8.756, 0.696], [0.192, 5.37, 4.761], [3.465, 10.907, 1.26], [6.548, 5.28, 9.708], [2.83, 5.26, 4.978], [4.62, 9.301, 10.849], [8.621, 5.001, 6.524], [1.589, 5.768, 7.194], [0.925, 1.486, 3.07], [10.74, 1.794, 5.371], [4.866, 3.581, 4.722], [0.244, 4.421, 0.663], [0.553, 6.837, 1.082], [8.288, 10.384, 1.558], [10.167, 0.579, 0.645], [11.109, 9.023, 2.235], [9.071, 6.469, 2.473], [8.569, 2.321, 7.304], [8.671, 6.496, 8.694], [8.054, 1.82, 1.414], [5.833, 9.329, 5.559], [3.748, 3.838, 7.009], [4.558, 6.987, 9.611], [6.36, 3.364, 2.679], [6.724, 6.404, 1.348], [6.453, 3.532, 0.207], [2.811, 9.481, 6.529]], "Si": [[9.628, 8.785, 6.494], [3.163, 9.87, 0.074], [0.882, 5.165, 8.52], [9.01, 0.564, 1.772], [1.106, 5.675, 0.053], [5.28, 9.235, 4.005], [10.641, 1.813, 3.788], [1.447, 5.918, 5.554], [3.019, 8.262, 5.51], [2.73, 11.084, 6.432], [5.409, 8.411, 6.817], [8.339, 6.548, 1.001], [1.924, 0.616, 9.227], [3.447, 3.844, 5.431], [2.238, 1.419, 4.045], [7.675, 7.729, 8.444], [7.565, 4.307, 10.475], [6.593, 2.447, 1.408], [6.296, 3.989, 4.132], [8.118, 1.776, 8.861], [0.581, 8.505, 0.893], [2.837, 3.207, 9.981], [9.578, 5.904, 7.456], [5.218, 8.455, 9.627], [5.867, 6.555, 2.77], [7.814, 3.602, 6.565], [4.486, 0.402, 2.242]], "Y": [[4.936, 2.069, 7.887], [10.791, 5.189, 2.737], [10.619, 0.797, 7.307], [4.756, 5.494, 0.148], [5.031, 5.383, 8.049], [9.12, 8.773, 2.905], [9.286, 9.991, 10.702], [0.401, 2.229, 0.602]]}}, "run_times": ["melt and quench on the learned potential PET-MAD-S 1.6 (with VASP's single points, to correct its pressure), 6 runs (98 to 101 atoms): 4,347 to 7,989 s each on 4 vCPUs (AMD EPYC, Intel Xeon).", "r²SCAN+rVV10 relaxation in VASP, 6 runs (98 to 101 atoms): 223 to 886 s each on 16 vCPUs (AMD EPYC, Intel Xeon).", "r²SCAN response to a field in VASP, 4 runs (101 atoms): 926 to 1,948 s each on 16 vCPUs (AMD EPYC, Intel Xeon).", "r²SCAN+rVV10 force constants in VASP, 4 runs (101 atoms): 650 to 3,383 s each on 16 vCPUs (AMD EPYC).", "r²SCAN+rVV10 elastic constants in VASP, 6 runs (98 to 101 atoms): 940 to 1,371 s each on 16 vCPUs (AMD EPYC).", "HSE06 levels in VASP, 4 runs (101 atoms): 181 to 242 s each on 16 vCPUs (AMD EPYC).", "r²SCAN optical spectrum in VASP, 4 runs (101 atoms): 385 to 689 s each on 16 vCPUs (AMD EPYC, Intel Xeon)."]}